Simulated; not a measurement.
{"formula": "Cu3P11", "space_group": "Cm", "property": "electronic permittivity and Born charges", "method": {"name": "HSE06 perturbation theory, with the ions held, on the structure from r²SCAN", "program": "dft", "known_error": "In our tests of HSE06 on 19 crystals without moments, the electronic permittivity was typically 2% from the measured one, and at worst 35% too low."}, "notes": ["The indices and the reflectance, at normal incidence, hold well below the gap and above the vibrations, and the polarisability is by Clausius and Mossotti's relation. A single permittivity is a mean over directions, and the single index and the reflectance follow from the mean electronic permittivity. The principal indices are listed lowest first, and the birefringence is their spread.", "Tensors have x along a and y in the plane of a and b, and a Born tensor is that of the atom at its site's listed position, with a row for each direction of the field. An element's sites are numbered in the structure's order.", "The structure's stability wasn't tested in HSE06."], "caution": "Some of these results are doubtful; see the notes after them.", "values": {"electronic_permittivity": 10.7, "refractive_index": 3.27, "principal_refractive_indices": [3.21, 3.271, 3.318], "birefringence": 0.108, "reflectance_below_the_gap": 0.282, "electronic_polarisability_Å3_per_formula_unit": 45.9, "electronic_permittivity_tensor": [[10.4, 0, 0.3], [0, 10.7, 0], [0.3, 0, 10.9]], "born_charges_e": [{"site": "Cu1", "mean": 0.3, "tensor": [[0.21, 0, 0.18], [0, -0.07, 0], [0.21, 0, 0.75]]}, {"site": "Cu2", "mean": 0.26, "tensor": [[0.36, 0, 0.24], [0, 0.02, 0], [0.25, 0, 0.41]]}, {"site": "Cu3", "mean": 0.05, "tensor": [[0.17, 0, 0.21], [0, -0.38, 0], [0.2, 0, 0.35]]}, {"site": "P1", "mean": -0.48, "tensor": [[-0.12, 0, -0.45], [0, -0.66, 0], [-0.43, 0, -0.65]]}, {"site": "P2", "mean": -0.68, "tensor": [[-0.39, 0, -0.47], [0, -0.52, 0], [-0.3, 0, -1.13]]}, {"site": "P3", "mean": -0.77, "tensor": [[-0.74, 0, -0.44], [0, -0.74, 0], [-0.86, 0, -0.85]]}, {"site": "P4", "mean": 0.1, "tensor": [[-0.09, 0.11, 0.02], [-0.02, 0.46, 0.09], [-0.03, 0.36, -0.06]]}, {"site": "P5", "mean": 0.29, "tensor": [[-0.1, 0.2, 0.1], [0.09, 0.65, 0.49], [0.26, 0.4, 0.34]]}, {"site": "P6", "mean": 0.01, "tensor": [[0.39, 0.11, -0.12], [0.51, -0.5, -0.25], [-0.12, 0.05, 0.14]]}, {"site": "P7", "mean": 0.25, "tensor": [[0.06, -0.15, 0.36], [-0.38, 0.56, -0.21], [0.35, -0.1, 0.14]]}]}, "structure": {"cell": {"a": 12.616, "b": 7.239, "c": 6.336, "beta": 119.44}, "sites": [["Cu", "2a", 0, 0, 0], ["Cu", "2a", 0.2878, 0, 0.5656], ["Cu", "2a", 0.5789, 0, 0.3892], ["P", "2a", 0.0808, 0, 0.4247], ["P", "2a", 0.4724, 0, 0.9547], ["P", "2a", 0.7988, 0, 0.6075], ["P", "4b", 0.018, 0.2535, 0.5199], ["P", "4b", 0.0679, 0.2624, 0.9092], ["P", "4b", 0.2573, 0.3433, 0.0419], ["P", "4b", 0.3245, 0.2651, 0.4191]], "relaxed_in": "r²SCAN", "starting_structure": "a calculated one from the Open Quantum Materials Database"}, "ground_state": {"method": "r²SCAN", "program": "dft", "energy_above_hull_meV_per_atom": 22, "magnetic_order": "none"}, "notes_on_the_results": {"notes": ["Those differ slightly, which adds to the error of any difference between the runs, and can by itself fail a check.", "The field's first k-mesh was too coarse, so HSE06's response is from a finer one.", "Where the gap without exact exchange is narrow or closed, as it is here, HSE06's electronic permittivity can be far off.", "The remaining notes are on the crystal's structure and ground state.", "At its size, the gap in r²SCAN is typically 20 to 40% too narrow, by our tests, and can be under half the real one."]}, "run_times": {"this_property": ["HSE06 single point (14 atoms, 30 k-points): 27 s on 16 vCPUs (Intel Xeon).", "HSE06 DFPT permittivity and Born charges with their ground state (14 atoms, 30 k-points): 21 min on 16 vCPUs (Intel Xeon).", "r²SCAN DFPT permittivity and Born charges with their ground state (14 atoms, 30 k-points): 96 s on 16 vCPUs (Intel Xeon).", "r²SCAN DFPT permittivity and Born charges with their ground state (14 atoms, 105 k-points, 340-point k-mesh for the density and further k-points of its own for the field's response): 4.1 min on 16 vCPUs (Intel Xeon).", "HSE06 DFPT permittivity and Born charges with their ground state (14 atoms, 150 k-points, further k-points of its own for the field's response): 8.8 min on 32 vCPUs (Intel Xeon).", "Together these used 12 vCPU-hours."]}}